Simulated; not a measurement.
{"formula": "ZnSiSb2", "space_group": "I-42d", "property": "point defect", "of": {"defect": "Sb vacancy"}, "method": {"name": "HSE06 supercell at one k-point, with the atoms held where r²SCAN+rVV10 left them after a search in PBEsol, and corrected for its size", "program": "VASP 6.6.1, with our DFT code for the band gap and the permittivities, and pydefect 0.10.1 for the correction", "known_error": "Seven anion vacancies' levels were 0.5 eV from measured ones on average."}, "notes": ["Charges from +3 to −3 were calculated, in a supercell of 48 atoms whose images lie 11.2 Å apart. There, at one mean-value k-point, away from Γ, VASP relaxed 20 defect structures with PBEsol, and then, with r²SCAN+rVV10, the best at each charge that the defect held. A relaxation stops, often at its first step in the second functional, once it is predicted to gain under 4 meV more in the first or 8 meV in the second, and that gain is counted. One that runs out of steps may have up to 50 meV left. The size correction (after Kumagai and Oba) uses a static permittivity of 14.8 to 15.1 by axis.", "The remaining notes are on the crystal's structure and ground state.", "Without spin–orbit coupling, a narrow gap in r²SCAN+rVV10 of a compound of Sb, Te, Hg or Tl can be too wide as well as too narrow.", "With spin–orbit coupling a gap in r²SCAN+rVV10 is usually too narrow, so it needn't be nearer the real one than the gap without."], "caution": "Some of these results are doubtful; see the notes after them.", "structure": {"cell": {"a": 6.038, "c": 11.898}, "sites": [["Zn", "4a", 0, 0, 0], ["Si", "4b", 0, 0, 0.5], ["Sb", "8d", 0.2541, 0.25, 0.125]], "relaxed_in": "r²SCAN+rVV10", "starting_structure": "a calculated one from the Alexandria database"}, "values": {"host_band_gap_eV": 1.18, "stable_charges": null, "transition_levels": [{"charges": "+1/0", "above_valence_band_eV": null, "below_conduction_band_eV": null}, {"charges": "0/-1", "above_valence_band_eV": null, "below_conduction_band_eV": null}, {"charges": "-1/-2", "above_valence_band_eV": 0.77, "below_conduction_band_eV": 0.41}, {"charges": "-2/-3", "above_valence_band_eV": 1.06, "below_conduction_band_eV": 0.12}]}, "ground_state": {"method": "r²SCAN+rVV10", "program": "our DFT code", "energy_above_hull_meV_per_atom": 40, "magnetic_order": "none"}, "notes_on_the_results": {"notes": ["VASP then ran HSE06 on five of the defect's structures and on the perfect cell, with the atoms held. Those are the states that were stable in r²SCAN or might become so, and the hybrid hasn't tested any other charge. The valence-band top is the perfect cell's highest level, moved by r²SCAN's step from its k-point to the true top, and the gap of 1.2 eV is HSE06's by our DFT code. These values leave out spin–orbit coupling, which narrows the ground state's gap by 0.19 eV.", "A carrier is widely spread in the hybrid. In so small a cell its exchange with itself and the size correction then make its level too deep, so that isn't settled. In our tests such acceptors came out 0.15 to 0.35 eV deeper than measured.", "As the Fermi level rises through the gap, the defect's charge seems to go from +1 to 0, then −1, then −2, then −3. (+1/0) isn't settled, and came out 0.05 eV above the valence-band top and 1.13 eV below the conduction-band bottom. (0/−1) isn't settled, and came out 0.06 eV above the valence-band top and 1.11 eV below the conduction-band bottom. (−1/−2) lies 0.77 eV above the valence-band top and 0.41 eV below the conduction-band bottom. (−2/−3) lies 1.06 eV above the valence-band top and 0.12 eV below the conduction-band bottom.", "Counting from the valence-band top, the study from r²SCAN+rVV10's energies, in the same gap, has (0/−1) shallow, about 0.014 eV from the valence-band top by a hydrogen-like model; (−1/−2) at 0.67 eV; (−2/−3) at 0.93 eV. Not all of that study's levels are settled.", "At a charge of +1, its 2 nearest Si (at first 2.59 Å away) move by 0.2 to 0.4 Å inwards, and its 2 nearest Zn (at first 2.62 Å away) move about 0.3 Å outwards. At a charge of 0, with one unpaired electron and 39% of the atoms' spin on two Sb, one Zn atom nearby moves 3.0 Å, into the empty site, and then has 2 Si at 2.39 to 2.42 Å and 1 Zn at 2.69 Å. At a charge of −1, one Zn atom nearby moves 3.0 Å, into the empty site, and then has 2 Si at 2.38 to 2.42 Å and 1 Zn at 2.68 Å. At a charge of −2, with one unpaired electron and 43% of the atoms' spin on two Zn, one Zn atom nearby moves 3.0 Å, into the empty site, and then has 2 Si at 2.38 Å and 1 Zn at 2.47 Å. At a charge of −3, one Zn atom nearby moves 3.0 Å, into the empty site, and then has 1 Zn at 2.35 Å and 2 Si at 2.38 Å.", "At a charge of +1 and 0 a carrier has a wide orbital, which in so small a cell gains up to 0.10 eV too much by exchange with itself, so it may be bound that much less.", "That near the conduction-band bottom, and at so high a charge, (−2/−3) may not lie in the gap at all, given the error of the correction for the cell's size.", "At a charge of 0, −1, −2 and −3 it has in effect become Zn on Sb's site beside a vacancy of Zn. No barrier to that change was calculated, so a plain vacancy may persist, with other levels. Only the nearest neighbours are listed, so longer bonds may be left out."]}, "run_times": {"this_property": ["Our DFT code, r²SCAN single point, 2 runs (8 atoms): 7 s (75 k-points) and 12 s (200 k-points) on 4 vCPUs (AMD EPYC).", "Our DFT code, r²SCAN single point with band energies, 2 runs (8 atoms, 5×5×5 k-mesh): 12 s (bands at 24 k-points) and 17 s (bands at 70 k-points) on 4 vCPUs (AMD EPYC).", "Our DFT code, HSE06 single point with band energies (8 atoms, 75 k-points, bands at 5 k-points): 73 s on 16 vCPUs (Intel Xeon).", "Our DFT code, r²SCAN single point with band energies (8 atoms, 5×5×5 k-mesh, bands at 4 k-points): 13 s on 4 vCPUs (Intel Xeon).", "Our DFT code, r²SCAN DFPT Γ-point phonons, permittivity and Born charges with their ground state (8 atoms, 5×5×5 k-mesh, 9×9×9 k-mesh for the density and further k-points of its own for the field's response): 2.8 min on 16 vCPUs (Intel Xeon).", "pydefect, finite-size charge corrections, 26 runs: 2 to 3 s each on 4 vCPUs, summing to 65 s.", "Its runs, timed or not, include those on the perfect crystal, and the semilocal search for the defect's structures."]}}